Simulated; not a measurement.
{"formula": "Na2B8O13", "space_group": "P2_1/c", "property": "an error bar on a formation energy", "method": {"name": "BEEF-vdW's ensemble, starting from the crystal as relaxed in r²SCAN", "program": "VASP 6.6.1", "settings": {"compare": "elements"}, "run_in": "BEEF-vdW", "as_run": ["Energies in BEEF-vdW, by VASP. Each spread is one standard deviation over its ensemble of functionals, with the structures and densities held.", "The crystal was relaxed again in BEEF-vdW, and its volume grew by 6.0%."], "by_quantity": ["formation energy: BEEF-vdW, with its ensemble's spread"], "in_general": "The crystal, its elements and competing phases are relaxed in BEEF-vdW, which has an ensemble of variants (Wellendorff et al., 2012). All variants are GGAs with the same dispersion, so their spread misses shared errors. Of our 124 nonmagnetic compounds, 65% had a measured enthalpy within one spread. BEEF-vdW's formation enthalpies averaged 0.18 eV per atom too shallow for insulators, 0.12 for carbides, nitrides and borides, and about right for intermetallics. VASP gives the energies, their parts, forces and stresses, and ASE makes the ensemble's members from the parts. Our own scripts step the structures to their minima, take differences between phases, and work out the members' spread and shares."}, "notes": ["Energies in BEEF-vdW, by VASP. Each spread is one standard deviation over its ensemble of functionals, with the structures and densities held.", "It wasn't set against any competing phase."], "values": {"formation_energy_in_BEEF-vdW_in_eV_per_atom": -2.396, "spread_of_the_formation_energy_over_BEEF-vdW's_ensemble_in_eV_per_atom": 0.217}, "structure": {"cell": {"a": 8.38, "b": 17.788, "c": 6.502, "beta": 97.52}, "sites": [["Na", "4e", 0.0245, 0.1356, 0.4025], ["Na", "4e", 0.426, 0.6, 0.4559], ["B", "4e", 0.0247, 0.6726, 0.5181], ["B", "4e", 0.1849, 0.0817, 0.9268], ["B", "4e", 0.1957, 0.0118, 0.581], ["B", "4e", 0.2288, 0.2172, 0.9107], ["B", "4e", 0.2595, 0.5059, 0.7327], ["B", "4e", 0.2616, 0.746, 0.9644], ["B", "4e", 0.3144, 0.6086, 0.9882], ["B", "4e", 0.4711, 0.2019, 0.4406], ["O", "4e", 0.0362, 0.1032, 0.0126], ["O", "4e", 0.0642, 0.23, 0.9078], ["O", "4e", 0.1406, 0.0627, 0.7083], ["O", "4e", 0.1711, 0.6892, 0.4543], ["O", "4e", 0.1866, 0.0349, 0.3753], ["O", "4e", 0.2033, 0.6757, 0.9579], ["O", "4e", 0.248, 0.5587, 0.1347], ["O", "4e", 0.2737, 0.0214, 0.041], ["O", "4e", 0.2942, 0.1487, 0.9315], ["O", "4e", 0.3105, 0.2167, 0.3909], ["O", "4e", 0.3274, 0.574, 0.7884], ["O", "4e", 0.426, 0.7404, 0.4823], ["O", "4e", 0.4733, 0.6324, 0.0871]], "relaxed_in": "r²SCAN", "starting_structure": "a measured one from the Crystallography Open Database"}, "notes_on_the_results": {"notes": ["The crystal was relaxed again in BEEF-vdW, and its volume grew by 6.0%.", "Formation energy: −2.396 eV per atom, with a spread of 0.217, from bcc Na (space group Im-3m), α-rhombohedral B (space group R-3m) and O₂ molecules."], "on_the_method": {"uncertainty_of_the_calculation": {"formation energy": "0.22 eV per atom"}}}, "run_times": {"this_calculation": ["VASP, BEEF-vdW single point, 2 runs (92 atoms): 2.7 min (6 k-points, light settings) and 25 min (24 k-points) on 32 vCPUs.", "The learned potential PET-OMat, finite-difference Hessian to precondition DFT's relaxation (92 atoms): 53 s on 4 vCPUs (AMD EPYC).", "VASP, BEEF-vdW relaxation (92 atoms, 6 k-points, 9 steps): 50 min on 32 vCPUs (AMD EPYC).", "VASP, BEEF-vdW single point with its error ensemble (92 atoms, 24 k-points): 22 min on 32 vCPUs (AMD EPYC).", "VASP, BEEF-vdW single point with its error ensemble, 3 runs: from 9 s (1 atom, 15×15×15 k-mesh) to 4.4 min (2 atoms, 1 k-point, spin-polarised) on 16 vCPUs, summing to 5.2 min.", "Together these used 55 vCPU-hours."]}}